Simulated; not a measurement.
{"material": "amorphous SiO₂/largely crystalline HfO₂ with an oxide layer of 50% In and 50% Sc", "family": "dipole layers between amorphous silica and largely crystalline hafnia", "design": {"dopant": "In", "codopant": "Sc", "share": 50}, "added_cations_1e14_per_cm2": {"In": 3.63, "Sc": 3.63}, "method": "Learned potentials made this structure. NEP89 quenched the two films, and PET-MAD relaxed them, and then, with every mass set to 25 u, melted the middle of the stack at 5000 K, held it at 3200 K for 4.5 ps, cooled it to 1400 K in 9 ps and then to 100 K, and relaxed it. r²SCAN at 500 eV (PAW, Γ point, dipole correction) then relaxed it for up to 12 steps, towards 0.12 eV/Å. Atoms tagged 0 stayed where the potentials put them, and those tagged 2 moved as one body. The undoped stacks' and crystalline oxides' values were calculated beforehand in the DFT code, with the same PAW files. A threshold shift is the vacuum step of a blank, which is the same stack with a layer of HfO₂, less this stack's.", "check_against_measurements": "This method missed its check: for six elements, differences between mean shifts were 0.32 V off, where 0.25 was allowed and predicting no change gives 0.44. That supports a large change's direction, and not its size. The other quantities are unchecked. No measured shift was compared for In. Measured with Sc alone, in other stacks: −0.05 V for a whole film of its oxide, with fixed charge taken out (Adachi et al., ECS Transactions 11(4), 157, 2007).", "limits": "There is no silicon channel, gate metal or fixed charge, and the layer was put at the interface by hand. The potentials have no explicit long-range electrostatics. PET-MAD's energies favour large dipoles more than r²SCAN's do, so it probably exaggerates differences between layers. The slab's free faces can set its gap. The melt's height is fixed by an assumed volume for each oxide, which the added thickness mostly repeats.", "note": "This is one small glass. Its step scatters from glass to glass by 0.6 to 1.2 V, depending on the layer, so only the mean of many is a prediction. A state's shares are as the DFT code divides it among the atoms, and another division would give other shares.", "zero_of_the_shifts": "The blank only adds HfO₂ to HfO₂, which should shift nothing, yet its vacuum step lies 0.26 ± 0.05 V from that of the stack with no layer, for an unknown cause. So the zero of these shifts is unsure by about that much, and those from the blank were mostly more negative than the measured ones. This layer's mean shift is negative from the blank and positive from the stack with no layer, so the calculation doesn't show which way it moves a threshold.", "threshold_shift_of_all_cells_V": {"mean": -0.08, "standard_error": 0.066, "cells": 127, "mean_from_the_stack_with_no_layer": 0.192}, "r2SCAN": {"vacuum_step_hafnia_less_silica_eV": -0.277, "slab_gap_eV": 3.413, "highest_filled_state_shares": {"Si": 0.0, "O": 0.95, "Hf": 0.05, "Sc": 0.0, "In": 0.0}, "lowest_empty_state_shares": {"Si": 0.03, "O": 0.56, "Hf": 0.1, "Sc": 0.03, "In": 0.29}, "threshold_shift_V": -0.684, "largest_force_left_eV_per_angstrom": 0.116, "dopants": {"In": {"effective_coordination_number": 4.97, "oxygen_bond_angstrom": 2.159, "share_of_its_oxygens_on_Si": 0.39, "share_of_its_oxygens_on_Hf": 0.72}, "Sc": {"effective_coordination_number": 4.63, "oxygen_bond_angstrom": 2.059, "share_of_its_oxygens_on_Si": 0.65, "share_of_its_oxygens_on_Hf": 0.41}}, "Si_O_Si_bridges": 42, "oxygens_on_one_Si": 12, "O_O_bonds": 0}, "structure_from_the_learned_potentials": {"cell_angstrom": [10.5, 10.5, 29.0], "elements": "Si O Si O O Si Si O Si O O O O Si O Si O O O O Si O Si O O Si Si Si O O O O Si O O Si O O O Si O O O Si O Si O O O O O O O Si Si O O O O O O O Si Si Si O Si O O Si O O Hf Hf Hf Hf Hf O O O Hf Hf O Hf Hf O O O O O O Hf O O O O O O Hf Hf O Hf O O O O O O Hf O O O Hf O Hf O Hf Hf O O O O O Hf O Hf O O O O O Hf Hf O Hf Hf O O O O O O O O Sc O O In Sc O O O O In O O Sc O O O In Sc In O", "tags": "11110010100100000000010111100001010100101010001010110011000111111111001122212222211122112112121211111212111212122212112122121212122112212111212211111111111111111111", "positions_angstrom": [[7.98, 5.28, 8.698], [4.96, 1.781, 12.705], [2.526, 1.692, 10.597], [9.857, 0.023, 12.316], [0.617, 8.298, 5.806], [5.634, 7.336, 8.487], [5.369, 3.375, 12.661], [6.863, 6.361, 8.937], [4.517, 10.483, 15.7], [8.092, 10.269, 7.883], [0.619, 5.64, 5.942], [5.066, 8.069, 9.779], [3.835, 1.949, 5.316], [0.667, 4.243, 6.772], [4.625, 6.351, 7.661], [8.202, 0.136, 6.288], [4.425, 3.103, 7.558], [7.179, 9.641, 5.476], [0.771, 4.534, 8.371], [8.822, 2.155, 8.517], [4.677, 1.736, 8.396], [8.466, 4.516, 10.06], [8.435, 2.931, 7.15], [2.614, 8.951, 9.895], [6.408, 3.535, 11.382], [3.777, 6.052, 12.914], [4.017, 0.441, 12.684], [1.352, 7.004, 6.402], [7.817, 1.752, 6.165], [5.42, 7.312, 5.315], [9.778, 3.491, 6.45], [0.004, 9.095, 10.222], [3.579, 0.453, 5.959], [8.381, 5.104, 12.584], [2.006, 3.444, 6.34], [3.879, 8.437, 10.811], [9.753, 10.49, 5.808], [1.272, 7.04, 8.036], [3.67, 7.05, 11.615], [5.799, 8.831, 5.881], [4.425, 9.667, 11.756], [2.869, 7.014, 5.854], [2.626, 1.017, 12.086], [7.788, 0.97, 8.931], [6.238, 1.427, 8.72], [0.658, 9.84, 6.304], [9.308, 6.13, 8.298], [2.009, 0.063, 5.75], [0.484, 4.047, 12.86], [0.725, 9.852, 7.913], [7.978, 0.559, 10.502], [7.907, 1.057, 13.361], [3.978, 0.544, 7.537], [3.627, 3.347, 6.162], [10.253, 8.932, 11.823], [1.431, 0.807, 9.807], [5.976, 8.555, 7.474], [4.214, 4.76, 5.563], [7.401, 4.099, 7.673], [8.902, 6.048, 17.59], [0.609, 1.494, 15.071], [3.966, 1.713, 9.848], [7.936, 4.006, 11.516], [0.328, 6.037, 8.909], [8.607, 1.053, 11.912], [6.535, 4.987, 16.252], [1.255, 9.741, 9.437], [9.165, 7.813, 12.172], [4.566, 9.791, 5.398], [4.319, 6.324, 6.058], [1.986, 3.176, 10.636], [0.44, 5.9, 10.519], [6.775, 4.4, 22.153], [9.362, 2.647, 23.252], [4.112, 9.649, 23.245], [2.186, 4.268, 18.067], [9.364, 9.646, 23.249], [8.215, 0.9, 23.677], [5.366, 6.148, 21.669], [2.644, 6.149, 21.864], [1.528, 4.4, 22.156], [5.195, 6.279, 19.63], [10.091, 8.896, 15.614], [10.363, 2.566, 19.645], [9.361, 6.145, 23.251], [5.406, 4.402, 23.628], [1.34, 7.769, 20.009], [3.441, 5.746, 18.896], [0.155, 7.902, 23.618], [4.144, 8.233, 19.328], [1.762, 4.287, 16.003], [1.528, 7.9, 22.148], [3.204, 7.165, 16.411], [8.214, 4.4, 23.68], [1.076, 6.156, 17.842], [0.155, 4.395, 23.626], [9.203, 4.28, 19.265], [1.112, 0.91, 20.068], [0.316, 3.575, 14.749], [2.582, 7.621, 18.3], [5.065, 9.163, 16.452], [6.777, 7.894, 22.15], [1.776, 9.441, 18.006], [2.641, 2.652, 21.868], [5.981, 0.528, 18.735], [10.25, 5.873, 14.705], [5.662, 1.179, 15.748], [0.117, 2.642, 21.67], [5.128, 1.937, 17.623], [7.896, 6.146, 21.858], [6.625, 7.85, 20.074], [5.362, 2.658, 21.669], [6.778, 0.9, 22.15], [2.641, 9.65, 21.857], [0.341, 9.572, 19.497], [5.404, 0.901, 23.617], [8.111, 0.756, 17.882], [5.866, 8.964, 18.61], [8.215, 7.892, 23.677], [8.882, 3.553, 15.188], [7.891, 2.651, 21.863], [2.965, 7.903, 23.675], [7.623, 9.305, 17.617], [4.112, 2.651, 23.254], [1.198, 4.383, 19.904], [1.526, 0.899, 22.15], [5.974, 6.965, 17.859], [2.965, 0.898, 23.676], [0.966, 2.606, 17.923], [0.114, 9.651, 21.664], [5.406, 7.9, 23.621], [8.82, 7.929, 16.785], [7.51, 4.63, 17.958], [2.964, 4.403, 23.685], [4.113, 6.15, 23.254], [10.233, 6.116, 19.354], [5.364, 9.645, 21.662], [7.09, 2.618, 17.455], [8.702, 1.483, 19.618], [6.429, 4.706, 19.628], [0.121, 6.145, 21.671], [3.866, 3.235, 18.191], [0.155, 0.894, 23.624], [7.888, 9.647, 21.868], [7.329, 2.206, 14.984], [9.583, 8.036, 18.909], [8.496, 0.844, 15.907], [7.837, 5.377, 14.581], [0.285, 3.86, 10.933], [3.505, 0.785, 16.748], [7.531, 7.321, 15.377], [6.319, 3.629, 13.94], [8.984, 2.655, 11.607], [5.385, 6.96, 15.849], [2.258, 6.059, 13.497], [3.92, 10.35, 14.212], [0.137, 6.478, 12.705], [4.187, 4.476, 12.507], [4.918, 6.554, 13.927], [1.018, 8.377, 12.641], [1.36, 0.768, 16.955], [9.713, 0.036, 14.596], [1.619, 6.373, 15.444], [10.048, 0.145, 17.924]]}, "structure_after_r2SCAN": {"cell_angstrom": [10.5, 10.5, 29.0], "elements": "Si O Si O O Si Si O Si O O O O Si O Si O O O O Si O Si O O Si Si Si O O O O Si O O Si O O O Si O O O Si O Si O O O O O O O Si Si O O O O O O O Si Si Si O Si O O Si O O Hf Hf Hf Hf Hf O O O Hf Hf O Hf Hf O O O O O O Hf O O O O O O Hf Hf O Hf O O O O O O Hf O O O Hf O Hf O Hf Hf O O O O O Hf O Hf O O O O O Hf Hf O Hf Hf O O O O O O O O Sc O O In Sc O O O O In O O Sc O O O In Sc In O", "tags": "11110010100100000000010111100001010100101010001010110011000111111111001122212222211122112112121211111212111212122212112122121212122112212111212211111111111111111111", "positions_angstrom": [[7.98, 5.3, 8.647], [4.708, 2.045, 12.54], [2.463, 1.87, 10.481], [9.644, 0.17, 12.424], [0.617, 8.298, 5.806], [5.634, 7.336, 8.487], [5.137, 3.634, 12.422], [6.863, 6.361, 8.937], [4.143, 10.87, 15.579], [8.092, 10.269, 7.883], [0.619, 5.64, 5.942], [5.08, 8.075, 9.787], [3.835, 1.949, 5.316], [0.667, 4.243, 6.772], [4.625, 6.351, 7.661], [8.202, 0.136, 6.288], [4.425, 3.103, 7.558], [7.179, 9.641, 5.476], [0.771, 4.534, 8.371], [8.822, 2.155, 8.517], [4.677, 1.736, 8.396], [8.471, 4.552, 10.009], [8.435, 2.931, 7.15], [2.729, 9.251, 9.74], [6.245, 3.702, 11.186], [3.467, 6.243, 12.748], [3.888, 0.627, 12.536], [1.352, 7.004, 6.402], [7.817, 1.752, 6.165], [5.42, 7.312, 5.315], [9.778, 3.491, 6.45], [0.232, 9.401, 10.434], [3.579, 0.453, 5.959], [8.1, 5.329, 12.434], [2.006, 3.444, 6.34], [3.885, 8.634, 10.724], [9.753, 10.49, 5.808], [1.272, 7.04, 8.036], [3.392, 7.338, 11.522], [5.799, 8.831, 5.881], [4.453, 9.858, 11.672], [2.869, 7.014, 5.854], [2.462, 1.018, 11.878], [7.788, 0.97, 8.931], [6.238, 1.427, 8.72], [0.658, 9.84, 6.304], [9.297, 6.128, 8.187], [2.009, 0.063, 5.75], [0.123, 4.242, 12.743], [0.725, 9.852, 7.913], [7.934, 0.565, 10.495], [7.594, 1.25, 13.3], [3.978, 0.544, 7.537], [3.627, 3.347, 6.162], [10.14, 9.116, 11.916], [1.407, 1.093, 9.534], [5.976, 8.555, 7.474], [4.214, 4.76, 5.563], [7.401, 4.099, 7.673], [8.39, 6.486, 17.428], [0.215, 1.909, 15.002], [3.942, 1.831, 9.823], [7.775, 4.128, 11.433], [0.295, 6.045, 8.855], [8.398, 1.167, 11.923], [6.06, 5.356, 16.044], [1.312, 9.971, 9.409], [9.007, 7.993, 11.788], [4.566, 9.791, 5.398], [4.319, 6.324, 6.058], [1.959, 3.347, 10.701], [0.321, 5.94, 10.453], [6.202, 4.902, 21.957], [8.79, 3.149, 23.055], [3.54, 10.152, 23.048], [1.666, 4.791, 17.83], [8.792, 10.149, 23.053], [7.643, 1.403, 23.481], [4.793, 6.65, 21.472], [2.072, 6.651, 21.668], [0.956, 4.902, 21.959], [4.652, 6.751, 19.445], [9.688, 9.183, 15.542], [9.841, 3.072, 19.461], [8.789, 6.648, 23.055], [4.834, 4.905, 23.432], [0.83, 8.265, 19.819], [2.936, 6.214, 18.627], [-0.417, 8.404, 23.421], [3.623, 8.657, 19.064], [1.336, 4.885, 15.815], [0.956, 8.402, 21.952], [2.665, 7.71, 16.143], [7.642, 4.902, 23.483], [0.534, 6.64, 17.686], [-0.417, 4.898, 23.429], [8.643, 4.742, 19.11], [0.603, 1.417, 19.85], [-0.065, 4.0, 14.691], [2.029, 8.075, 18.053], [4.645, 9.55, 16.354], [6.205, 8.397, 21.953], [1.3, 9.936, 17.862], [2.069, 3.154, 21.671], [5.457, 1.0, 18.614], [9.825, 6.167, 14.464], [5.271, 1.574, 15.625], [-0.455, 3.144, 21.473], [4.655, 2.412, 17.458], [7.324, 6.648, 21.661], [6.083, 8.316, 19.892], [4.79, 3.16, 21.472], [6.206, 1.402, 21.953], [2.069, 10.153, 21.66], [-0.177, 10.053, 19.324], [4.832, 1.404, 23.42], [7.618, 1.2, 17.763], [5.344, 9.458, 18.465], [7.643, 8.395, 23.481], [8.478, 3.938, 15.076], [7.318, 3.154, 21.667], [2.393, 8.406, 23.478], [7.116, 9.76, 17.501], [3.54, 3.154, 23.058], [0.655, 4.882, 19.715], [0.954, 1.402, 21.954], [5.562, 7.323, 17.702], [2.392, 1.4, 23.479], [0.405, 3.143, 17.693], [-0.458, 10.153, 21.468], [4.833, 8.402, 23.424], [8.302, 8.356, 16.685], [6.959, 5.121, 17.819], [2.392, 4.905, 23.488], [3.541, 6.652, 23.057], [9.716, 6.574, 19.2], [4.792, 10.148, 21.465], [6.621, 3.069, 17.319], [8.234, 1.891, 19.493], [5.868, 5.153, 19.49], [-0.452, 6.647, 21.474], [3.322, 3.679, 17.904], [-0.417, 1.397, 23.427], [7.316, 10.149, 21.671], [6.957, 2.578, 14.869], [9.062, 8.502, 18.756], [8.066, 1.246, 15.809], [7.417, 5.752, 14.434], [0.165, 3.884, 10.854], [3.088, 1.202, 16.55], [7.081, 7.722, 15.202], [6.034, 3.949, 13.715], [8.776, 2.752, 11.585], [4.936, 7.339, 15.707], [1.94, 6.134, 13.267], [3.681, 10.611, 14.063], [-0.324, 6.497, 12.468], [3.988, 4.749, 12.206], [4.555, 6.749, 13.814], [0.639, 8.451, 12.991], [0.961, 1.283, 16.909], [9.367, 0.402, 14.629], [1.149, 7.09, 14.954], [9.57, 0.599, 17.733]]}, "run_times": ["melt and quench of 2 cells with the learned potential PET-MAD, 64 runs (164 atoms): 2,557 to 7,213 s each on 4 vCPUs (AMD EPYC, Intel Xeon).", "r²SCAN relaxation, 128 runs (164 atoms): 101 to 719 s each on 16 vCPUs (AMD EPYC, Intel Xeon).", "HSE06 single point, 4 runs (164 atoms): 594 to 761 s each on 16 vCPUs (AMD EPYC, Intel Xeon)."]}